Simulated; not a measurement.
{"step": "AlCl3* → AlCl2* + Cl*", "covered_by": "(MeCp)*, 5 in the cell, or 2.5 a nm²", "abbreviations": {"MeCp": "methylcyclopentadienyl, C6H7"}, "face": "Al₃Sc(111)", "about": "Part of a network of reactions for the thermal atomic layer deposition of Al3Sc on itself. The slab was cut from the crystal at rev-vdW-DF2's lattice (a = 4.094 Å), and is 7.3 Å thick, with its lowest 50% of atoms held and Al and Sc outermost. In rev-vdW-DF2 it had the lowest surface energy of 9 endings of 5 low-index faces that aren't polar, each in its smallest cell, at chemical potentials midway between those of the film's equilibria with its two neighbouring solids. In rev-vdW-DF2's tests of this slab with Cl, CO and an adatom, a finer k-mesh than the energies' moved an energy of adsorption by up to 0.03 eV (2.3%), a wider cell (where the site was the same) by 0.04 eV (2.8%), and more held layers by 0.11 eV (7.6%), where the percentages are of those energies' mean size.", "method": "Plane-wave PAW DFT in our DFT code. rev-vdW-DF2 made the structures and vibrations, from starts that learned potentials proposed, and r²SCAN+rVV10, optB88-vdW and RPBE are single points on those structures. optB88-vdW is close kin to rev-vdW-DF2, so their agreement shows little. RPBE has no dispersion, so it binds large fragments too weakly, to the slab and to each other. A star marks what is adsorbed. Energies are electronic, with no zero-point energy unless they say so. PET-MAD ran with D3 dispersion. The slab is Al84Sc28, with its lowest 56 atoms held, in a cell of 2.03 nm² by 25 Å, with a dipole correction. Its k-mesh is 2×2 shifted for structures and 2×2 shifted for energies, which are extrapolated from a Gaussian smearing of 0.2 eV. Each energy had a search for lower electronic states. rev-vdW-DF2's also tested for a magnet, and the other methods have spin only where it found one. In a bond or a structure the slab's atoms are marked (s) and the layer's (l), and z is from the slab's highest atom under the layer alone. Atoms count as bonded within 1.22 times the sum of their covalent radii plus 0.1 Å, and hollows of different stacking aren't told apart. Wavenumbers are with the slab held still, so by the reduced mass the stretch of a bond to one of its atoms is too low, by up to about half where that atom is much the lighter. The layer is held still too, so the stretch of a heavy atom's bond to one of its light atoms can be several times too low. The layer's copies are spectators, and whatever the equation names is added to them. Every structure has that same count, which stay whole on the slab but are arranged anew, and its energy is taken against the layer alone, as its own search arranged it, which needn't be the lowest way. What is added can squeeze the spectators into the rest of a small cell, which can cost more than on a wide face at this coverage. Only a metal atom that is added, bare or in a complex, may bond to spectators, and not if one of its ligands is their like. Any other bond to one counts as another species, and so as another step. Whether such a layer would form, or last at a process's temperature, isn't tested here. Each reactant and product is at its lowest found, in a cell of its own with the whole layer. But AlCl3* was sought by landing the free molecule, so a lower form may lie behind a barrier. A path may pass through such a form, and the values still count from the given one.", "the_layer_alone_in_rev-vdW-DF2": {"copies_by_their_bonds": {"C to 1 Sc (×5)": 5}, "it_rebuilds_the_face": "It moves atoms of the slab by up to about 1.3 Å."}, "search": "The learned potential PET-MAD began 18 scans and 40 guesses with the bonds half made, tried tops in 64 further arrangements of the spectators, and refined the lowest. DFT tried 3 of its lowest paths, and a lower one may exist. Moves between sites, of the spectators too, are taken to be faster than the step.", "known_errors": ["Against 15 barriers of small molecules on Ru, Rh, Ir and NiAl, derived from measurements (three are those of functionals that match molecular beams, one of them RPBE), the mean absolute error was 0.41 eV (46% of the mean size) in rev-vdW-DF2, 0.50 (55%) in r²SCAN+rVV10, 0.35 (39%) in optB88-vdW and 0.16 (18%) in RPBE. On average rev-vdW-DF2 put the 7 from the gas 0.56 eV (77%) too low, the 5 splittings on the surface 0.29 eV (31%) too low and the 3 recombinations 0.28 eV (22%) too high. In rev-vdW-DF2, 29 differences between them of over 0.2 eV (0.87 on average) were 58% off, and 86% had the right sign. So rev-vdW-DF2 missed our pass mark (0.2 eV and 25%, with differences under 50% off and 85% right in sign). RPBE met it. Trends between faces are barely tested. No measured case had a halogen, a precursor or a large ligand, or was on Mo or a silicide.", "In all 26 whole reactions that were checked against tabulated enthalpies (of metal halides, carbonyls and RuO₄), all four methods put the way from the gaseous precursor to the film too far uphill, by a mean 1.6 to 1.9 eV a molecule (47% to 57% of the mean size). Their spread doesn't show this error, and how it's shared among the steps is unknown.", "That check is of clean faces. Among spectators only two values were checked, water's binding among O on Ru and CO's barrier to burning among O on Rh (with 0.44 of a layer, against the measured 0.5), and the mean absolute error was 0.18 eV (20% of the mean size) in rev-vdW-DF2, 0.33 (37%) in r²SCAN+rVV10, 0.18 (21%) in optB88-vdW and 0.27 (30%) in RPBE. These are too few for a pass.", "A lower arrangement may exist. A fragment that is no step's reactant has seldom had such a start.", "Of 161 random states and tops on covered faces, a search twice as long from another seed found one lower by over 0.1 eV for 29 (18%), by 1.12 eV at most, and only a higher one for 25. It found one for 1 of the 2 that had none.", "In 14 random cases with no spin in the narrower cells, VASP's r²SCAN+rVV10 gave the saddles' heights over their two ends within 0.008 eV of this program's on average (1.0% of their mean size), and 0.04 eV at worst."], "outcome": "The top is a saddle that was converged on DFT's forces, with a negative curvature along its mode. DFT relaxations from its two sides gave the structures before and after it. Those could stop at 0.05 eV/Å, so either may be a shelf and no true minimum.", "top_above_the_reactants_eV": {"covered": {"rev-vdW-DF2": 0.01, "r²SCAN+rVV10": 0.04, "optB88-vdW": 0.02, "RPBE": 0.11, "range": "0.10 eV, of values near zero (0.03 eV without RPBE)"}, "clean": {"rev-vdW-DF2": 0.08, "r²SCAN+rVV10": 0.13, "optB88-vdW": 0.09, "RPBE": 0.12}}, "top_above_the_free_molecule_eV": {"covered": {"rev-vdW-DF2": -1.35, "r²SCAN+rVV10": -1.44, "optB88-vdW": -1.41, "RPBE": 0.23, "range": "1.67 eV, 151% of their mean size (0.09 eV without RPBE)", "signs": "differ, but only by RPBE's"}, "clean": {"rev-vdW-DF2": -1.72, "r²SCAN+rVV10": -1.72, "optB88-vdW": -1.75, "RPBE": -0.78}}, "rise_of_the_top_from_the_clean_face_eV": {"rev-vdW-DF2": 0.37, "r²SCAN+rVV10": 0.28, "optB88-vdW": 0.33, "RPBE": 1.01, "range": "0.73 eV, 147% of their mean size (0.09 eV without RPBE)", "signs": "agree"}, "entrance": "PET-MAD pressed the molecule through the layer onto the slab and lifted it off in several ways, and DFT relaxed only the highest point of the lowest one or two, with the height of its centre held and springs that keep its bonds from stretching far, which can raise it. A point whose layer then moved by over 0.8 Å is passed over, so the easiest way in may be lower. It lay 6.0 Å from the slab, and at -0.18 eV against the free molecule in rev-vdW-DF2. So no clear barrier over the gas was seen, but the potential may hide one further in. The layer moved by up to 0.5 Å in that relaxation, so a point further in may lie higher.", "rates": {"about": "By transition-state theory, at kT/h over the highest in free energy of the top and the two sides, with no tunnelling, diffusion or count of equivalent paths. Where two fragments meet, a constant is per site, and is to be multiplied by both coverages. The adsorbate's atoms vibrate harmonically on a rigid slab, with imaginary modes and those under 50 cm⁻¹ raised to that, which understates the entropy of what is loosely bound. They leave out the layer's own vibrations and the entropy of its arrangements. The products apart have no energy here, so no rise to them is counted.", "°C": [200, 300, 400], "forward": {"rev-vdW-DF2_zero_point_change_to_the_top_eV": -0.01, "rev-vdW-DF2_prefactor_over_the_top_at_300_°C_per_s": "1.4e+12", "log10_rate_constant_per_s": {"rev-vdW-DF2": [12.1, 12.1, 12.1], "r²SCAN+rVV10": [11.8, 11.9, 11.9], "optB88-vdW": [12.1, 12.1, 12.1], "RPBE": [11.1, 11.3, 11.4], "range": [1.0, 0.8, 0.7], "range_without_RPBE": [0.3, 0.2, 0.2]}}, "from_the_gas": {"about": "Of an ideal gas that is trapped at every collision, and then either leaves or takes this step, on 15 sites a nm². It assumes a free way to where the path begins, which may be a ready hole in the layer, so the real chance may be orders of magnitude lower.", "collisions_per_site_and_s_at_10_Pa": [7000.0, 6400.0, 5900.0], "log10_chance_per_collision_if_the_way_in_is_free": {"rev-vdW-DF2": [0.0, 0.0, 0.0], "r²SCAN+rVV10": [0.0, 0.0, 0.0], "optB88-vdW": [0.0, 0.0, 0.0], "RPBE": [-7.5, -6.9, -6.4], "range": [7.5, 6.9, 6.4], "range_without_RPBE": [0.0, 0.0, 0.0]}}}, "in_rev-vdW-DF2": {"apart": {"AlCl3*": "Al to 2 Al and 1 Sc; Cl to 1 Sc"}, "along_the_path": {"before": {"eV_against_the_top_on_the_structures_mesh": -0.08, "parting_Al1–Cl2_Å": 2.2, "bonded": "Al to 1 Al and 1 Sc; Cl to 1 Sc"}, "top": {"eV_against_the_top_on_the_structures_mesh": 0.0, "parting_Al1–Cl2_Å": 2.35, "bonded": "Al to 2 Al and 1 Sc; Cl to 1 Al; Cl to 1 Sc"}, "after": {"eV_against_the_top_on_the_structures_mesh": -0.38, "parting_Al1–Cl2_Å": 4.3, "bonded": "Al to 2 Al and 1 Sc; Cl to 1 Sc (×2)"}}, "at_the_top": {"bonds_to_the_slab_Å": {"Al1–Al(s)": [2.71, 2.96], "Al1–Sc(s)": [3.06], "Cl2–Al(s)": [2.8], "Cl4–Sc(s)": [2.61]}, "own_bonds_Å": {"Al1–Cl2": 2.35, "Al1–Cl3": 2.17, "Al1–Cl4": 2.29}, "bader_charge_e": -1.12, "bader_charges_e": {"Al1": 1.34, "Cl2": -0.84, "Cl3": -0.79, "Cl4": -0.82}, "work_function_eV": {"the_layer_alone": 3.78, "with_it": 4.13}, "wavenumbers_cm-1": "9 78 83 89 101 115 141 170 213 265 333 450", "to_the_nearest_spectators_Å": ["Cl3–H(l) 2.41", "Cl4–H(l) 2.78", "Al1–H(l) 3.13"], "structure_Å": "Al1 0.00 0.00 1.14; Cl2 -1.73 -1.57 1.29; Cl3 -0.17 0.78 3.16; Cl4 2.20 -0.59 1.37; Sc(s) 1.90 -0.42 -1.22; Al(s) -0.34 1.49 -1.10; Al(s) -0.73 -1.46 -1.32; H(l) -0.95 2.66 1.88; H(l) 4.43 -2.24 1.17; H(l) 0.66 -2.99 1.81"}}, "notes": ["Some of the clean face's values are from a cell of another width.", "In RPBE the reactant lies above the free molecule at this structure, so barriers and rates from that state mean little there."], "doubts": ["Some of these results are doubtful; see the notes after them."], "notes_on_the_results": {"doubts": ["AlCl3*, with the layer, moves an atom of the slab by about 1.45 Å, so it doesn't simply lie on the face as that was cut.", "In rev-vdW-DF2 1 of 5 starts of AlCl3* didn't stay as they were. The lowest of those moved an atom of the surface by 2.0 Å, 0.23 eV above the given state.", "On PET-MAD 14 of 112 starts of AlCl3* broke up, so it may split where it reaches the slab, as most of those starts put it in a ready hole in the layer. Its state is only the lowest that stayed whole.", "On a rigid slab the saddle has no imaginary mode, so its lowest one is left out of the rates.", "The top, with the layer, moves an atom of the slab by about 1.43 Å, so it doesn't simply lie on the face as that was cut."]}, "run_times": ["a search for a fragment's layers with the learned potential PET-MAD (229 atoms): 9,139 s on 16 vCPUs (AMD EPYC).", "anneals by molecular dynamics, and relaxations with a learned potential, and not DFT (177 atoms): 82 s on one shared H100.", "relaxations with a learned potential, and not DFT (177 atoms): 2 s on one shared H100.", "rev-vdW-DF2 relaxation of a slab in our DFT code, 5 runs (177 atoms): 219 to 696 s each on 16 vCPUs (AMD EPYC).", "rev-vdW-DF2 single point on a slab in our DFT code, with a search for lower electronic states, 4 runs (177 to 181 atoms): 137 to 257 s each on 16 vCPUs (AMD EPYC, Intel Xeon).", "a search for a fragment's poses with the learned potential PET-MAD (116 atoms): 806 s on 16 vCPUs (Intel Xeon).", "a search for a step's saddles with the learned potential PET-MAD, 2 runs (116 to 181 atoms): 506 to 4,526 s each on 16 vCPUs (Intel Xeon).", "a search for a fragment's poses among spectators with the learned potential PET-MAD (181 atoms): 4,153 s on 16 vCPUs (Intel Xeon).", "rev-vdW-DF2 search for a saddle and its ends in our DFT code, with the learned potential PET-MAD choosing the steps (181 atoms): 1,271 s on 16 vCPUs (AMD EPYC).", "r²SCAN+rVV10 single point on a slab in our DFT code, with a search for lower electronic states, 2 runs (177 to 181 atoms): 215 to 304 s each on 16 vCPUs (Intel Xeon).", "optB88-vdW single point on a slab in our DFT code, with a search for lower electronic states, 2 runs (177 to 181 atoms): 42 to 45 s each on 16 vCPUs (AMD EPYC).", "RPBE single point on a slab in our DFT code, with a search for lower electronic states, 2 runs (177 to 181 atoms): 31 to 36 s each on 16 vCPUs (AMD EPYC).", "rev-vdW-DF2 force constants of an adsorbate by finite differences in our DFT code (181 atoms): 1,338 s on 16 vCPUs (Intel Xeon)."]}